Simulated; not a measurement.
{"material": "amorphous SiO₂/largely crystalline HfO₂ with an oxide layer of 75% Zr and 25% Ga", "family": "dipole layers between amorphous silica and largely crystalline hafnia", "design": {"dopant": "Ga", "codopant": "Zr", "share": 75}, "added_cations_1e14_per_cm2": {"Ga": 1.81, "Zr": 5.44}, "method": "Learned potentials made this structure. NEP89 quenched the two films, and PET-MAD relaxed them, and then, with every mass set to 25 u, melted the middle of the stack at 5000 K, held it at 3200 K for 4.5 ps, cooled it to 1400 K in 9 ps and then to 100 K, and relaxed it. r²SCAN at 500 eV (PAW, Γ point, dipole correction) then relaxed it for up to 12 steps, towards 0.12 eV/Å. Atoms tagged 0 stayed where the potentials put them, and those tagged 2 moved as one body. The undoped stacks' and crystalline oxides' values were calculated beforehand in the DFT code, with the same PAW files. A threshold shift is the vacuum step of a blank, which is the same stack with a layer of HfO₂, less this stack's.", "check_against_measurements": "This method missed its check: for six elements, differences between mean shifts were 0.32 V off, where 0.25 was allowed and predicting no change gives 0.44. That supports a large change's direction, and not its size. The other quantities are unchecked. No measured shift was compared for Ga. No measured shift was compared for Zr.", "limits": "There is no silicon channel, gate metal or fixed charge, and the layer was put at the interface by hand. The potentials have no explicit long-range electrostatics. PET-MAD's energies favour large dipoles more than r²SCAN's do, so it probably exaggerates differences between layers. The slab's free faces can set its gap. The melt's height is fixed by an assumed volume for each oxide, which the added thickness mostly repeats.", "note": "This is one small glass. Its step scatters from glass to glass by 0.6 to 1.2 V, depending on the layer, so only the mean of many is a prediction. A state's shares are as the DFT code divides it among the atoms, and another division would give other shares.", "zero_of_the_shifts": "The blank only adds HfO₂ to HfO₂, which should shift nothing, yet its vacuum step lies 0.26 ± 0.05 V from that of the stack with no layer, for an unknown cause. So the zero of these shifts is unsure by about that much, and those from the blank were mostly more negative than the measured ones. This layer's mean shift is negative from the blank and positive from the stack with no layer, so the calculation doesn't show which way it moves a threshold.", "threshold_shift_of_all_cells_V": {"mean": -0.152, "standard_error": 0.068, "cells": 128, "mean_from_the_stack_with_no_layer": 0.113}, "r2SCAN": {"vacuum_step_hafnia_less_silica_eV": -1.476, "slab_gap_eV": 3.009, "highest_filled_state_shares": {"Si": 0.05, "O": 0.94, "Hf": 0.0, "Zr": 0.0, "Ga": 0.0}, "lowest_empty_state_shares": {"Si": 0.01, "O": 0.41, "Hf": 0.36, "Zr": 0.21, "Ga": 0.02}, "threshold_shift_V": -0.606, "largest_force_left_eV_per_angstrom": 0.109, "dopants": {"Ga": {"effective_coordination_number": 4.12, "oxygen_bond_angstrom": 1.879, "share_of_its_oxygens_on_Si": 0.22, "share_of_its_oxygens_on_Hf": 0.78}, "Zr": {"effective_coordination_number": 4.79, "oxygen_bond_angstrom": 2.044, "share_of_its_oxygens_on_Si": 0.46, "share_of_its_oxygens_on_Hf": 0.46}}, "Si_O_Si_bridges": 40, "oxygens_on_one_Si": 15, "O_O_bonds": 0}, "structure_from_the_learned_potentials": {"cell_angstrom": [10.5, 10.5, 29.0], "elements": "Si Si Si O O Si O Si O O O O O Si O Si O Si O O O Si O O Si O O O O O Si Si Si O Si Si O Si O O O O Si O Si O O O O O Si Si O O O Si Si O O O Si O O Si O O O O O O O O Hf O O O Hf O O O O O O O O O O O Hf Hf O O O O Hf O Hf Hf Hf Hf Hf O O O O Hf O Hf O Hf Hf O O O O Hf O O Hf O Hf Hf Hf O O Hf Hf O Hf Hf O O O O Hf O O O O O O O O O Zr O Ga O O O O O Zr O Zr O Ga O Zr O O O Zr O Zr O O", "tags": "10000010011110101010001000001111110011000001101000111111111011110110100012221221221222211111122111212121121212221121112221122111221221211122122111111111111111111111111", "positions_angstrom": [[6.824, 3.947, 13.198], [4.351, 6.326, 8.815], [2.448, 8.462, 7.966], [2.838, 4.144, 6.126], [7.627, 9.33, 5.268], [5.653, 1.527, 7.715], [5.032, 0.958, 9.062], [7.677, 0.293, 5.963], [6.146, 0.677, 6.396], [0.399, 6.693, 17.733], [9.935, 6.176, 15.208], [3.804, 6.288, 10.344], [6.078, 8.016, 12.494], [7.079, 5.138, 6.068], [0.935, 8.257, 15.613], [1.261, 4.443, 6.376], [1.59, 3.777, 10.516], [0.442, 7.311, 6.317], [5.107, 9.239, 10.281], [1.574, 8.473, 6.583], [0.241, 3.421, 5.575], [9.214, 2.897, 5.891], [7.403, 4.46, 11.777], [8.537, 1.519, 5.232], [8.112, 7.9, 5.898], [5.745, 7.101, 8.657], [7.882, 7.853, 7.519], [10.353, 6.924, 7.768], [9.51, 4.34, 9.992], [10.16, 10.463, 11.704], [0.081, 7.614, 9.257], [9.029, 10.093, 10.607], [9.191, 4.734, 15.25], [0.779, 6.261, 10.015], [7.291, 6.694, 8.508], [4.309, 4.074, 6.804], [3.013, 3.322, 14.798], [0.729, 6.714, 16.054], [3.362, 9.729, 8.314], [4.557, 2.524, 7.117], [8.149, 4.062, 5.507], [8.451, 0.153, 7.38], [8.473, 1.536, 8.249], [9.489, 8.667, 9.89], [4.093, 10.311, 9.596], [7.405, 5.312, 7.66], [1.39, 8.542, 9.174], [3.285, 7.091, 7.88], [7.002, 2.208, 8.319], [9.685, 7.836, 5.464], [6.031, 9.292, 11.592], [8.65, 5.342, 11.068], [7.965, 6.411, 9.947], [2.218, 4.776, 12.774], [1.87, 0.971, 16.077], [0.402, 0.728, 12.94], [2.974, 10.002, 12.096], [8.988, 0.929, 9.668], [2.422, 8.54, 11.754], [4.376, 4.826, 8.239], [1.976, 3.288, 12.058], [5.232, 4.298, 13.599], [3.363, 2.468, 12.269], [0.548, 4.61, 9.571], [0.984, 4.418, 7.996], [3.026, 0.31, 10.69], [4.575, 10.104, 12.699], [9.368, 2.627, 7.489], [6.724, 9.626, 14.721], [7.318, 6.586, 5.334], [1.026, 5.926, 5.738], [5.529, 4.662, 5.879], [1.325, 9.977, 19.589], [3.83, 6.43, 21.946], [6.317, 1.184, 23.705], [3.83, 9.93, 21.947], [6.389, 2.818, 19.625], [6.359, 6.431, 21.748], [1.112, 6.426, 21.769], [5.197, 4.662, 20.188], [6.316, 4.682, 23.702], [3.518, 1.177, 23.766], [5.216, 1.194, 20.24], [8.757, 8.178, 23.768], [1.072, 4.677, 23.725], [6.317, 8.187, 23.698], [9.086, 2.924, 21.953], [5.038, 2.585, 18.16], [6.237, 9.99, 19.675], [3.953, 8.274, 18.143], [5.127, 8.128, 20.019], [2.551, 4.576, 19.792], [8.416, 6.248, 18.949], [6.359, 9.938, 21.744], [2.369, 6.428, 23.348], [7.555, 0.93, 19.371], [1.546, 6.434, 19.608], [4.584, 2.232, 13.856], [10.204, 1.175, 22.248], [9.232, 1.402, 18.401], [7.61, 9.929, 23.333], [2.522, 8.261, 19.736], [1.114, 9.929, 21.767], [2.654, 3.134, 17.63], [4.692, 4.822, 16.367], [2.368, 2.926, 23.348], [5.032, 10.098, 18.071], [10.201, 4.675, 22.251], [7.626, 8.501, 19.502], [7.61, 6.428, 23.335], [2.368, 9.928, 23.349], [9.086, 9.926, 21.951], [10.215, 10.002, 18.328], [2.465, 1.196, 19.362], [6.361, 2.927, 21.745], [1.396, 2.916, 19.574], [4.506, 1.252, 15.598], [5.618, 6.658, 14.947], [7.609, 2.925, 23.334], [3.517, 8.178, 23.765], [4.948, 4.68, 22.229], [4.099, 4.5, 18.326], [6.516, 6.541, 19.561], [1.114, 2.922, 21.766], [3.832, 2.929, 21.949], [9.267, 8.104, 18.426], [3.763, 1.138, 17.443], [3.512, 6.962, 13.423], [4.947, 8.182, 22.227], [4.949, 1.18, 22.228], [8.454, 1.02, 16.639], [1.073, 8.179, 23.725], [8.756, 4.675, 23.766], [0.043, 8.065, 20.083], [10.202, 8.178, 22.25], [8.293, 3.192, 19.102], [0.002, 1.288, 20.123], [10.231, 3.537, 15.091], [1.073, 1.179, 23.725], [8.759, 1.174, 23.767], [0.037, 4.764, 19.933], [9.087, 6.427, 21.956], [3.516, 4.679, 23.763], [2.482, 9.728, 17.783], [6.513, 5.713, 16.463], [3.767, 8.717, 15.855], [9.261, 4.627, 18.53], [6.321, 4.829, 18.281], [8.658, 8.474, 16.582], [3.205, 6.379, 18.214], [9.591, 6.004, 12.121], [10.008, 0.381, 14.228], [8.516, 10.053, 15.385], [7.748, 4.636, 14.43], [3.652, 5.348, 14.599], [1.939, 0.106, 13.197], [2.099, 9.592, 15.924], [7.496, 9.919, 11.251], [2.456, 6.576, 11.715], [0.116, 2.946, 17.902], [0.753, 2.309, 12.612], [8.507, 4.767, 16.754], [5.18, 8.46, 14.309], [1.923, 5.639, 15.769], [1.426, 2.925, 15.969], [5.829, 7.226, 17.699], [6.577, 2.343, 13.354]]}, "structure_after_r2SCAN": {"cell_angstrom": [10.5, 10.5, 29.0], "elements": "Si Si Si O O Si O Si O O O O O Si O Si O Si O O O Si O O Si O O O O O Si Si Si O Si Si O Si O O O O Si O Si O O O O O Si Si O O O Si Si O O O Si O O Si O O O O O O O O Hf O O O Hf O O O O O O O O O O O Hf Hf O O O O Hf O Hf Hf Hf Hf Hf O O O O Hf O Hf O Hf Hf O O O O Hf O O Hf O Hf Hf Hf O O Hf Hf O Hf Hf O O O O Hf O O O O O O O O O Zr O Ga O O O O O Zr O Zr O Ga O Zr O O O Zr O Zr O O", "tags": "10000010011110101010001000001111110011000001101000111111111011110110100012221221221222211111122111212121121212221121112221122111221221211122122111111111111111111111111", "positions_angstrom": [[6.911, 3.897, 13.096], [4.351, 6.326, 8.815], [2.448, 8.462, 7.966], [2.838, 4.144, 6.126], [7.627, 9.33, 5.268], [5.653, 1.527, 7.715], [5.026, 0.985, 9.067], [7.677, 0.293, 5.963], [6.146, 0.677, 6.396], [0.554, 6.686, 17.564], [10.099, 6.176, 15.013], [3.804, 6.279, 10.339], [6.115, 7.966, 12.369], [7.079, 5.138, 6.068], [1.095, 8.24, 15.449], [1.261, 4.443, 6.376], [1.623, 3.768, 10.47], [0.442, 7.311, 6.317], [5.133, 9.24, 10.216], [1.574, 8.473, 6.583], [0.241, 3.421, 5.575], [9.214, 2.897, 5.891], [7.439, 4.414, 11.669], [8.537, 1.519, 5.232], [8.112, 7.9, 5.898], [5.745, 7.101, 8.657], [7.882, 7.853, 7.519], [10.353, 6.924, 7.768], [9.529, 4.319, 9.945], [10.215, 10.449, 11.663], [0.085, 7.605, 9.253], [9.061, 10.094, 10.583], [9.338, 4.742, 15.063], [0.78, 6.253, 10.005], [7.291, 6.694, 8.508], [4.309, 4.074, 6.804], [3.151, 3.275, 14.681], [0.876, 6.701, 15.89], [3.362, 9.729, 8.314], [4.557, 2.524, 7.117], [8.149, 4.062, 5.507], [8.451, 0.153, 7.38], [8.473, 1.536, 8.249], [9.498, 8.662, 9.879], [4.104, 10.319, 9.576], [7.405, 5.312, 7.66], [1.396, 8.531, 9.176], [3.285, 7.091, 7.88], [7.002, 2.208, 8.319], [9.685, 7.836, 5.464], [6.063, 9.277, 11.522], [8.685, 5.318, 11.022], [8.011, 6.417, 9.925], [2.289, 4.736, 12.719], [1.972, 0.976, 15.956], [0.474, 0.716, 12.881], [3.014, 9.971, 12.059], [9.011, 0.938, 9.66], [2.445, 8.522, 11.724], [4.376, 4.826, 8.239], [2.056, 3.263, 11.985], [5.326, 4.246, 13.472], [3.445, 2.445, 12.157], [0.565, 4.608, 9.557], [0.984, 4.418, 7.996], [3.03, 0.293, 10.669], [4.629, 10.073, 12.627], [9.368, 2.627, 7.489], [6.81, 9.584, 14.586], [7.318, 6.586, 5.334], [1.026, 5.926, 5.738], [5.529, 4.662, 5.879], [1.505, 9.986, 19.418], [4.075, 6.459, 21.769], [6.562, 1.213, 23.528], [4.075, 9.959, 21.771], [6.595, 2.841, 19.448], [6.604, 6.46, 21.572], [1.357, 6.455, 21.592], [5.412, 4.698, 20.01], [6.561, 4.711, 23.526], [3.762, 1.205, 23.589], [5.42, 1.22, 20.061], [9.002, 8.207, 23.592], [1.316, 4.706, 23.549], [6.562, 8.216, 23.522], [9.331, 2.952, 21.777], [5.218, 2.601, 18.001], [6.433, 10.016, 19.5], [4.137, 8.281, 17.984], [5.332, 8.152, 19.848], [2.753, 4.592, 19.651], [8.612, 6.251, 18.824], [6.604, 9.966, 21.568], [2.614, 6.456, 23.172], [7.755, 0.956, 19.22], [1.755, 6.446, 19.44], [4.686, 2.174, 13.732], [10.449, 1.204, 22.072], [9.412, 1.409, 18.227], [7.855, 9.957, 23.156], [2.722, 8.273, 19.576], [1.358, 9.957, 21.591], [2.821, 3.145, 17.494], [4.852, 4.789, 16.214], [2.613, 2.955, 23.172], [5.204, 10.105, 17.917], [10.446, 4.704, 22.074], [7.806, 8.518, 19.291], [7.854, 6.457, 23.159], [2.613, 9.956, 23.172], [9.331, 9.955, 21.775], [10.391, 10.01, 18.152], [2.658, 1.21, 19.215], [6.606, 2.955, 21.569], [1.594, 2.938, 19.4], [4.621, 1.206, 15.465], [5.724, 6.611, 14.791], [7.854, 2.954, 23.158], [3.762, 8.206, 23.588], [5.193, 4.709, 22.053], [4.28, 4.503, 18.165], [6.709, 6.556, 19.376], [1.359, 2.951, 21.59], [4.077, 2.958, 21.773], [9.457, 8.113, 18.259], [3.934, 1.154, 17.328], [3.562, 6.937, 13.355], [5.192, 8.21, 22.05], [5.194, 1.209, 22.052], [8.519, 0.984, 16.53], [1.318, 8.208, 23.549], [9.0, 4.704, 23.59], [0.249, 8.093, 19.909], [10.447, 8.207, 22.074], [8.499, 3.211, 18.93], [0.202, 1.31, 19.942], [10.364, 3.532, 14.92], [1.318, 1.208, 23.549], [9.004, 1.203, 23.591], [0.241, 4.776, 19.754], [9.332, 6.456, 21.78], [3.761, 4.708, 23.587], [2.648, 9.744, 17.643], [6.681, 5.685, 16.282], [3.884, 8.707, 15.742], [9.456, 4.652, 18.351], [6.518, 4.822, 18.094], [8.791, 8.428, 16.424], [3.374, 6.387, 18.043], [9.625, 5.922, 12.108], [10.091, 0.404, 14.177], [8.593, 10.024, 15.268], [7.848, 4.606, 14.314], [3.774, 5.299, 14.479], [2.0, 0.078, 13.173], [2.212, 9.605, 15.805], [7.524, 9.925, 11.215], [2.442, 6.556, 11.692], [0.288, 2.963, 17.721], [0.84, 2.281, 12.537], [8.695, 4.808, 16.587], [5.267, 8.41, 14.207], [2.051, 5.592, 15.65], [1.546, 2.921, 15.836], [5.995, 7.212, 17.522], [6.689, 2.294, 13.267]]}, "run_times": ["melt and quench of 2 cells with the learned potential PET-MAD, 64 runs (167 atoms): 3,161 to 8,061 s each on 4 vCPUs (AMD EPYC).", "r²SCAN relaxation, 128 runs (167 atoms): 102 to 1,540 s each on 16 vCPUs (AMD EPYC, Intel Xeon).", "HSE06 single point, 4 runs (167 atoms): 429 to 644 s each on 16 vCPUs (AMD EPYC)."]}